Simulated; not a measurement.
{"what": "Modifying a surface, as before an etch: added N, on bare Mo(100)", "coverage": "12 N atoms in the cell, which is 15.2 per nm², or 3/2 for each (1×1) cell of the unreconstructed face", "series": "The coverage changes, through 1, 2, 4, 6, 8 and 12 in the cell.", "method": "Plane-wave PAW DFT in our DFT code, with a smooth cutoff centred on 570 eV, a shifted 4×4 mesh, a dipole correction, and Gaussian smearing of 0.2 eV, extrapolated to zero. Slabs and gases were relaxed in r²SCAN+rVV10. RPBE and rev-vdW-DF2 are single points on the r²SCAN+rVV10 structures and lattice, and of those only rev-vdW-DF2 has dispersion. The cell keeps the untreated lattice, so a modified layer can be strained. Energies have no zero-point, thermal or spin–orbit terms, and none is a barrier. Each slab's energy had a search for lower electronic states, spin-polarised ones included. Each gas is the lowest of a few shapes, in each functional's own lowest spin, which needn't be the measured ground state.", "starting_surface": "Mo₅₆, over 79.1 Å². The slab was cut from the bulk crystal, with 7 atomic layers. The lowest 2 are held at the bulk's places. It lacks any reconstruction that needs a larger cell or another number of atoms, which the real clean face can have.", "search": "Basin hopping with short anneals, on the learned potentials PET-MAD-XS and PET-MAD-S (1.6), which have no spin, tried 16,273 structures, with the added atoms on the surface, in its bonds and beneath it. From the lowest, 200 more were tried on another learned potential. The surface's own atoms could move, but none was added or lost. A structure didn't count if a molecule had come off, if two like added atoms had bonded, if one lay among the held atoms, or if it stood over 6 Å above the starting top. DFT calculated 20 of them and relaxed 12, with PET-MAD-S choosing the optimiser's steps. The lowest in this cell needn't be the real surface's form, nor one that it can reach.", "known_errors": "This kind's check against measurements passed for structures, and missed for energies and levels. In r²SCAN+rVV10, 25 bond lengths of adatoms on metals, Si and Ge were off by a mean 1.3% (0.03 Å), and the commonest site was right in all 30 layers, though for I on Ni(100) the lowest structure was a rebuilt one, and not the measured overlayer. It overbound H, O, Cl and I on metals by a mean 12% of the bond to the free atom (0.41 eV in 14 cases, against a mark of 8%), and by 28% in the four with a halogen. On those 14, rev-vdW-DF2 erred by 12% and RPBE by 5%. They take the lowest calculated coverage, which can be below the measured one. In r²SCAN+rVV10, eight changes of a work function, ionisation energy or electron affinity were off by a mean 38% (0.51 eV, against a mark of 25%), and 11 of 12 measured signs were right. The largest error was 87% (2.6 eV), for O on diamond, where the search found a rebuilt layer that the real surface needn't have. Against nine measured enthalpies of reactions among main-group gases, the bare electronic energies were off by a mean 2% (0.16 eV) in r²SCAN+rVV10, 8% in RPBE, 5% in rev-vdW-DF2 and 2% in HSE06. Against four of tungsten's fluorides, which also lack spin–orbit coupling, r²SCAN+rVV10 overbound by a mean 7% (0.9 eV). Removal energies haven't been checked against measurements, and aren't etch rates. They can jump by several eV between coverages, with how well the hole heals. Of about 1,600 whose remaining atoms another calculation also reached, a fifth were over 10% lower with the rest in its lowest known form. RPBE's removal energies can be far below the others'. In one test each on Si, TiN and HfO₂, relaxing the slabs in RPBE at its own volume raised them by 1, 5 and 19% (up to 0.65 eV), which closed under a fifth of that difference. A second search, twice as hard and from another seed, ended over 0.05 eV a cell above or below the first in 3 of 78 plain overlayers, and in 33 of 76 rebuilt layers. Those 33 differed by a median 3% of the mean reaction energy (0.04 eV), and four by over 10%. On the same structures and one k-point, VASP differed from our DFT code by a mean 0.7% in both 173 reaction energies (0.01 eV) and 100 removal energies (0.03 eV). Lower structures can still have been missed. A rebuilt layer's shift of levels depends on the structure that its search ended in, which all the methods share. In 76 such layers a second search moved it by a mean 22% (0.24 eV) in r²SCAN+rVV10, and by up to 2 eV, with a change of sign. It moved 78 plain overlayers' shifts by a mean 4%, and seven of those by 0.05 to 0.5 eV. ", "doubts": ["Some of these results are doubtful; see the notes after them."], "lowest_structure_in_r²SCAN+rVV10": "Back bonds broken in the cell: 10. Added atoms that lie beneath a neighbour: 4. Atoms other than H, N, O, S and halogens that lie over 1.2 Å from the starting places that they best match: 1 Mo (up to 1.5 Å). New bonds among the surface's own atoms: 2 Mo–Mo. These changes count from a shifted, turned or mirrored copy of the starting surface, which is nearer to this structure.", "reaction_energies_eV (negative is downhill)": [{"reaction": "1/2 N₂(g) → N(surface)", "mean_from_the_starting_surface": {"r²SCAN+rVV10": -1.6, "RPBE": -0.97, "rev-vdW-DF2": -1.51}, "methods_on_its_sign": "they agree", "mean_from_8_to_12_in_the_cell": {"r²SCAN+rVV10": -0.52, "RPBE": 0.16, "rev-vdW-DF2": -0.43}}, {"reaction": "N(g) → N(surface)", "mean_from_the_starting_surface": {"r²SCAN+rVV10": -6.39, "RPBE": -6.03, "rev-vdW-DF2": -6.66}, "methods_on_its_sign": "they agree"}, {"reaction": "NH₃(g) → N(surface) + 3/2 H₂(g)", "mean_from_the_starting_surface": {"r²SCAN+rVV10": -0.6, "RPBE": -0.16, "rev-vdW-DF2": -0.66}, "methods_on_its_sign": "they agree"}], "taking_off_an_atom": {"about": "The energy to take one atom of the surface into the gas, alone or with ligands from within 5 Å. PET-MAD-S ranked up to 12 unlike atoms that have enough within that reach, mostly with only their own and the nearest others, and DFT relaxed what the easiest of those left behind. That had no further search, so each value is an upper bound on its reaction's energy in this cell. A lone atom was taken from a modified site. Bonds and moves are net changes, since a like atom can drop into the hole. Only these products were tried.", "from_this_surface": [{"leaves_as": "Mo(g)", "its_unpaired_electrons_in_r²SCAN+rVV10": 6, "energy_eV": {"r²SCAN+rVV10": 5.81, "RPBE": 5.13, "rev-vdW-DF2": 6.66}, "methods_on_the_sign": "they agree", "bonds_cut": {"Mo–Mo": 4, "Mo–N": 3}, "net_bonds_gained_by_the_rest": {"Mo–N": -1}, "atoms_tried": 12, "largest_move_of_the_rest_Å": 0.71, "doubts": ["Some of these results are doubtful; see the notes after them."], "notes_on_the_results": {"doubts": ["It's magnetic in r²SCAN+rVV10 (12.6 μB over all atoms) but hardly or not at all in RPBE, so that may be r²SCAN's known excess of magnetism."]}}], "from_the_starting_surface": [{"leaves_as": "Mo(g)", "its_unpaired_electrons_in_r²SCAN+rVV10": 6, "energy_eV": {"r²SCAN+rVV10": 6.42, "RPBE": 5.95, "rev-vdW-DF2": 7.12}, "methods_on_the_sign": "they agree", "bonds_cut": {"Mo–Mo": 6}, "atoms_tried": 3, "largest_move_of_the_rest_Å": 0.22, "doubts": ["Some of these results are doubtful; see the notes after them."], "notes_on_the_results": {"doubts": ["It's magnetic in r²SCAN+rVV10 (11.4 μB over all atoms) but hardly or not at all in RPBE, so that may be r²SCAN's known excess of magnetism."]}}]}, "the_modified_layer": {"about": "All in r²SCAN+rVV10, as means over each group. For the surface's own atoms, two numbers are the values before and after the modification. Bonds are judged by distance. A back bond joins two of the starting surface's atoms, other than H and terminal groups, and counts as broken once it's 25% longer or another atom has gone into it. ICOHP (more negative for a stronger covalent bond, and not a bond energy) and the bond order ICOBI come from our DFT code's own, still provisional projection, and compare only between bonds of the same elements. Bader's charges are left out where their basins are in doubt. Löwdin's depend on the projection, and show only trends.", "added_atoms": [{"atoms": "3 N, bonded to 3 Mo", "height_over_those_Å": 0.9, "Bader_charge_e": -1.33, "Löwdin_charge_e": -0.75, "N–Mo": {"length_Å": 2.032, "range_Å": [1.87, 2.19], "ICOHP_eV": -5.16, "ICOBI": 0.81}}, {"atoms": "3 N, bonded to 6 Mo, with at least one of those over 0.6 Å above it", "height_over_those_Å": 0.21, "Bader_charge_e": -1.48, "Löwdin_charge_e": -0.74, "N–Mo": {"length_Å": 2.174, "range_Å": [1.98, 2.36], "ICOHP_eV": -3.15, "ICOBI": 0.43}}, {"atoms": "3 N, bonded to 5 Mo", "height_over_those_Å": 0.61, "Bader_charge_e": -1.44, "Löwdin_charge_e": -0.79, "N–Mo": {"length_Å": 2.182, "range_Å": [2.04, 2.44], "ICOHP_eV": -3.4, "ICOBI": 0.5}}, {"atoms": "2 N, bonded to 4 Mo", "height_over_those_Å": 0.71, "Bader_charge_e": -1.37, "Löwdin_charge_e": -0.73, "N–Mo": {"length_Å": 2.081, "range_Å": [1.98, 2.18], "ICOHP_eV": -4.23, "ICOBI": 0.64}}, {"atoms": "1 N, bonded to 5 Mo, with at least one of those over 0.6 Å above it", "height_over_those_Å": 0.25, "Bader_charge_e": -1.46, "Löwdin_charge_e": -0.72, "N–Mo": {"length_Å": 2.124, "range_Å": [2.0, 2.31], "ICOHP_eV": -3.62, "ICOBI": 0.5}}], "lowest_and_highest_added_atom_over_the_starting_top_Å": [-1.15, 1.78], "mean_distance_to_the_nearest_like_added_atom_Å": {"N": 2.82}, "the_surface's_atoms": [{"atoms": "4 Mo, bonded to 1 N of the added atoms", "rise_Å": -0.1, "Bader_charge_e": [0.04, 0.21], "change_of_Löwdin_charge_e": 0.07, "size_of_the_Hirshfeld_moment_μB": [0.04, 0.09], "back_bonds_an_atom": {"before": 8.0, "kept": 8.0}, "kept_back_bonds": {"to": "Mo", "length_Å": [2.725, 2.766], "ICOHP_eV": [-1.95, -1.76], "ICOBI": [0.47, 0.42]}}, {"atoms": "4 Mo, bonded to 2 N of the added atoms", "rise_Å": 0.04, "Bader_charge_e": [0.05, 0.52], "change_of_Löwdin_charge_e": 0.23, "back_bonds_an_atom": {"before": 8.0, "kept": 7.8, "broken": 0.2}, "kept_back_bonds": {"to": "Mo", "length_Å": [2.696, 2.802], "ICOHP_eV": [-2.1, -1.54], "ICOBI": [0.545, 0.385]}}, {"atoms": "5 Mo, bonded to 3 N of the added atoms", "rise_Å": 0.41, "Bader_charge_e": [-0.04, 0.94], "change_of_Löwdin_charge_e": 0.53, "back_bonds_an_atom": {"before": 6.8, "kept": 5.2, "broken": 1.6, "new": {"Mo": 0.8}}, "kept_back_bonds": {"to": "Mo", "length_Å": [2.706, 2.792], "ICOHP_eV": [-2.13, -1.47], "ICOBI": [0.57, 0.39]}}, {"atoms": "7 Mo, bonded to 4 N of the added atoms", "rise_Å": 0.45, "Bader_charge_e": [-0.06, 1.28], "change_of_Löwdin_charge_e": 0.71, "back_bonds_an_atom": {"before": 6.6, "kept": 5.0, "broken": 1.6}, "kept_back_bonds": {"to": "Mo", "length_Å": [2.693, 2.841], "ICOHP_eV": [-2.19, -1.24], "ICOBI": [0.593, 0.351]}}], "broken_back_bonds_in_the_cell": 10, "the_cell's_net_and_summed_absolute_moments_μB": {"before": [6.67, 10.8], "after": [7.91, 12.5], "note": "10.0 of that last sum lies on the held atoms at the slab's back, and not in the modified layer."}}, "levels_eV": {"work_function_before_and_after": {"r²SCAN+rVV10": [4.15, 4.0], "RPBE": [3.91, 3.79], "rev-vdW-DF2": [4.36, 4.3]}, "its_change": {"r²SCAN+rVV10": -0.15, "RPBE": -0.12, "rev-vdW-DF2": -0.06}}, "other_structures": {"others_that_r²SCAN+rVV10_relaxed_to_within_0.01_to_0.2_eV_a_cell": 2, "some_with_other_sites_or_bonds (which needn't be the next lowest)": [{"r²SCAN+rVV10_energy_above_this_one_eV_a_cell": 0.09, "added_atoms": "4 N bonded to 4 Mo; 4 N bonded to 5 Mo; 4 N bonded to 5 Mo, with at least one of those over 0.6 Å above it. Broken bonds of the surface's own: 4. New ones: 2."}]}, "structure": {"about": "Relaxed in r²SCAN+rVV10, in Cartesian Å, and without its 32 deepest atoms.", "cell": [[8.893, 0.0, 0.0], [0.0, 8.893, 0.0], [0.0, 0.0, 29.0]], "added": ["N 6.87 5.88 13.08", "N 0.32 4.18 12.23", "N 3.98 4.09 12.13", "N 2.22 6.79 12.11", "N 4.45 8.81 12.05", "N 6.47 2.29 12.04", "N 2.09 1.98 11.94", "N 8.89 0.12 11.94", "N 4.53 6.59 10.29", "N 6.36 4.48 10.27", "N 0.05 6.64 10.25", "N 2.09 4.38 10.15"], "others": ["Mo 7.16 4.21 12.09", "Mo 8.06 7.10 12.08", "Mo 5.47 7.00 12.08", "Mo 2.23 4.92 12.05", "Mo 2.42 0.04 11.73", "Mo 4.20 2.08 11.73", "Mo 8.89 2.20 11.71", "Mo 6.70 0.26 11.54", "Mo 0.06 4.39 10.08", "Mo 4.31 4.37 10.04", "Mo 2.19 6.70 10.00", "Mo 4.42 8.81 9.92", "Mo 6.56 2.38 9.90", "Mo 2.17 2.19 9.88", "Mo 0.04 8.85 9.88", "Mo 6.74 6.73 9.88", "Mo 8.86 2.23 8.36", "Mo 6.67 0.02 8.35", "Mo 4.44 2.21 8.34", "Mo 2.22 8.89 8.32", "Mo 4.44 6.66 8.21", "Mo 6.66 4.48 8.21", "Mo 0.04 6.65 8.16", "Mo 2.27 4.45 8.12"]}, "notes_on_the_results": {"doubts": ["It's magnetic in r²SCAN+rVV10 (12.5 μB over all atoms) but hardly or not at all in RPBE, so that may be r²SCAN's known excess of magnetism.", "Of the starting surface: It's magnetic in r²SCAN+rVV10 (10.8 μB over all atoms) but hardly or not at all in RPBE, so that may be r²SCAN's known excess of magnetism."]}, "run_times": ["r²SCAN+rVV10 relaxation of the starting surface in our DFT code, with other functionals' single points (56 atoms): 2,791 s on 32 vCPUs (AMD EPYC).", "r²SCAN+rVV10 relaxations of a gas in our DFT code, with other functionals' single points, 5 runs (1 to 4 atoms): 29 to 924 s each on 8 vCPUs (AMD EPYC, Intel Xeon).", "r²SCAN+rVV10 relaxations with the treatment undone, in our DFT code (56 atoms): 3,124 s on 32 vCPUs (AMD EPYC 9755).", "r²SCAN+rVV10 relaxations of the surfaces that products leave behind, in our DFT code, with other functionals' single points, 2 runs (55 to 67 atoms): 1,841 to 2,585 s each on 32 vCPUs (AMD EPYC).", "basin hopping on the learned potentials PET-MAD-XS and PET-MAD-S (1.6), 2 runs (68 atoms): 1,229 to 1,583 s each on 16 vCPUs (AMD EPYC, Intel Xeon).", "random changes to structures, with no calculation: 5 s on 4 vCPUs (AMD EPYC).", "relaxations with a learned potential, and not DFT (68 atoms): 21 s on one shared H100.", "r²SCAN+rVV10 relaxations of a coverage's candidates in our DFT code, with other functionals' single points (68 atoms): 11,155 s on 32 vCPUs (AMD EPYC)."]}